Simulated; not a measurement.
{"formula": "Rb3AgPu2O9", "space_group": "P-3m1", "property": "orbital make-up of the electronic states", "method": {"name": "r²SCAN+U (U = 1 eV on Pu), with Löwdin's projections of the states", "program": "dft", "known_error": "We haven't tested it with a U on an f shell, and without a U another choice of orbitals often changes a share by 10 to 60% of itself, and typically moves a centre by 0.1 eV, or by 0.3 for an early metal's d and 0.7 for a metal's p."}, "notes": ["The DFT code projects the states on free atoms' orbitals, made orthogonal by Löwdin's method, and our own script averages over energy, so counts and shares are approximate.", "A shell's centre is the mean energy of the middle 80% of its filled states, over all its element's atoms, and its marks are the means around their 10% and 90% points. Its count includes its share of the bonds, so a formally empty shell has one too.", "What a shell has below the lowest energy that is counted, as in the 2s bands of N, O and F, is left out, so its count can be short.", "Energies are from the valence-band top, and states are counted down to −12 eV, or −17 for Rb 4p. A shell may have gaps between its marks, so its centre is a mean and needn't be a level. Weight in a distant band can pull a mark far out, and the centre too.", "The U lowers the filled states of the shell that it acts on and raises the empty ones, so these figures depend on its size.", "In reality the 5f states of Pu are much changed by spin–orbit coupling and by correlation, which are left out, so their figures are only a rough guide.", "The shares of the highest filled and the lowest empty state are means over any states that are degenerate with them. Those within 0.3 eV can differ, since a flatter band nearby can outweigh that state.", "The rest of the states lies in shells that aren't named, such as most elements' outer s, or in no orbital, as between the atoms. Most metals' empty p shells aren't projected on, so their neighbours' counts and shares take in part of that weight.", "The d shell of Pu is wide enough to take in part of the neighbours' states, so its weight in the filled states can be too high.", "These states are calculated without spin–orbit coupling, which would split Rb 4p.", "The remaining notes are on the crystal's structure and ground state.", "With spin–orbit coupling a gap in r²SCAN+U is usually too narrow, so it needn't be nearer the real one than the gap without.", "r²SCAN+U can choose the wrong magnetic order, or give one to a crystal that really has none."], "caution": "The crystal's structure or ground state is in some doubt; see the notes after the results.", "values": {"filled_shells": {"Rb 4p": {"electrons_per_atom": 5.9, "centre_eV": -9.06, "lower_mark_eV": -9.2, "upper_mark_eV": -8.5}, "Ag 4d": {"electrons_per_atom": 9.7, "centre_eV": -1.82, "lower_mark_eV": -3.5, "upper_mark_eV": -0.3}, "Pu 6d": {"electrons_per_atom": 1.7, "centre_eV": -3.6, "lower_mark_eV": -6.4, "upper_mark_eV": -2.4}, "Pu 5f": {"electrons_per_atom": 4.7, "centre_eV": -2.37, "lower_mark_eV": -3.6, "upper_mark_eV": -1.0}, "O 2p": {"electrons_per_atom": 4.6, "centre_eV": -2.48, "lower_mark_eV": -4.2, "upper_mark_eV": -0.8}}, "shares_within_0.3_eV_of_the_valence_band_top_percent": {"O 2p": 43, "Ag 4d": 35, "Pu 5f": 16, "Pu 6d": 1, "the rest": 6}, "shares_within_0.3_eV_of_the_conduction_band_bottom_percent": {"Pu 5f": 77, "O 2p": 18, "Pu 6d": 2, "the rest": 3}, "shares_of_the_highest_filled_state_percent": {"O 2p": 43, "Ag 4d": 35, "Pu 5f": 16, "the rest": 6}, "shares_of_the_lowest_empty_state_percent": {"Pu 5f": 84, "O 2p": 10, "Pu 6d": 4, "the rest": 2}}, "structure": {"cell": {"a": 6.056, "c": 7.499}, "sites": [["Rb", "1a", 0, 0, 0], ["Rb", "2d", "1/3", "2/3", 0.3491], ["Ag", "1b", 0, 0, 0.5], ["Pu", "2d", "1/3", "2/3", 0.8393], ["O", "3e", 0.5, 0, 0], ["O", "6i", 0.1827, 0.8173, 0.6917]], "relaxed_in": "r²SCAN+U (U = 1 eV on Pu)", "starting_structure": "a calculated one from the Alexandria database"}, "ground_state": {"method": "r²SCAN+U", "program": "dft", "energy_above_hull_meV_per_atom": 68, "magnetic_order": "antiferromagnetic"}, "notes_on_the_results": {"notes": ["The highest energy at which Rb 4p holds most of the states is −8.84 eV, and the next band begins 4.00 eV above that.", "The remaining notes are on the crystal's structure and ground state.", "The ground state's moments on plutonium are the spins alone, without the orbital moments that spin–orbit coupling brings. The real moments on plutonium, and their order, may be quite different, or they may vanish.", "The electrons with a U may settle in several states, and this is the lowest that a search found in this cell."]}, "run_times": {"this_property": ["r²SCAN+U single point with density of states (15 atoms, 100 k-points, 968-point k-mesh for the density of states, spin-polarised): 65 s on 16 vCPUs (Intel Xeon)."]}}